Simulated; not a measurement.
{"formula": "MgGaAl14", "space_group": "Amm2", "property": "electric field gradients and quadrupole couplings", "method": {"name": "r²SCAN", "program": "dft", "known_error": "In our tests on 74 crystals, 83 quadrupole couplings of various elements lay typically 10% from the measured ones, and within 25% four times in five, though small ones can be far off."}, "caution": "Some of these results are doubtful; see the notes after them.", "structure": {"cell": {"a": 9.399, "b": 5.652, "c": 9.856}, "sites": [["Mg", "2a", 0, 0, 0], ["Ga", "2a", 0, 0, 0.4974], ["Al", "2b", 0.5, 0, 0.0007], ["Al", "2b", 0.5, 0, 0.5008], ["Al", "4c", 0.2491, 0, 0.6663], ["Al", "4c", 0.2529, 0, 0.1684], ["Al", "4d", 0, 0.2492, 0.2504], ["Al", "4e", 0.5, 0.2496, 0.7495], ["Al", "8f", 0.2552, 0.2484, 0.4156]], "relaxed_in": "r²SCAN", "starting_structure": "a calculated one from the Alexandria database"}, "values": {"sites": null}, "ground_state": {"method": "r²SCAN", "program": "dft", "energy_above_hull_meV_per_atom": 70, "magnetic_order": "none"}, "notes_on_the_results": {"notes": ["The gradients are for atoms at rest. Vzz is the tensor's principal value of largest size, in 10²¹ V/m², and η its asymmetry. C_Q is the size of eQVzz/h, for ²⁷Al, which has spin 5/2 and Q = +146.6 mb (Stone, IAEA, INDC(NDS)-0833, 2021). A site's number counts its element's sites in the structure's order. None is given as a value, since a gradient at Al didn't settle.", "At Al1, Vzz = −0.126 along b (towards a neighbouring Al) and η = 0.56, so ²⁷Al has C_Q = 0.448 MHz and its highest NQR line at 0.127 MHz. A coarser mesh of k-points changes it by 31%.", "At Al2, Vzz = +0.065 along a and η = 0.14, so ²⁷Al has C_Q = 0.231 MHz and its highest NQR line at 0.069 MHz. A coarser mesh of k-points changes it by 29%.", "At Al3, Vzz = +0.48 at 89° to its shortest bond (to Al) and η = 0.39, so ²⁷Al has C_Q = 1.68 MHz and its highest NQR line at 0.491 MHz. A coarser mesh of k-points changes it by 11%.", "At Al4, Vzz = −0.181 towards a neighbouring Mg and η = 0.17, so ²⁷Al has C_Q = 0.641 MHz and its highest NQR line at 0.191 MHz. A coarser mesh of k-points changes it by 14%.", "At Al5, Vzz = −0.73 at 36° to its shortest bond (to Al) and η = 0.90, so ²⁷Al has C_Q = 2.60 MHz and its highest NQR line at 0.701 MHz. A coarser mesh of k-points changes it by 6%.", "The gradient at Al6 didn't settle, since its Vzz of about −0.09 changes by 0.04 on a coarser mesh of k-points.", "At Al7, Vzz = +0.33 towards a neighbouring Ga and η = 0.95, so ²⁷Al has C_Q = 1.18 MHz and its highest NQR line at 0.315 MHz. A coarser mesh of k-points changes it by 11%.", "By Löwdin's projections, Al3's p orbital along the axis of Vzz holds 0.65 electrons, and the two across it 0.68 each on average; Al5's p orbital along the axis of Vzz holds 0.81 electrons, and the two across it 0.67 each on average; Al7's p orbital along the axis of Vzz holds 0.68 electrons, and the two across it 0.71 each on average. These counts move charge from anions to cations, so they compare only between sites with like neighbours, and to about 0.03 electron. In our tests an imbalance of under 0.2 electron followed the gradient poorly.", "Vzz at other sites: Mg +0.27 (with η = 0.90, so of unsure sign), Ga −1.70 (with η = 0.84, so of unsure sign).", "At another element's site that isn't called unsure, a coarser mesh of k-points may change the gradient by up to a quarter, or by 0.04 × 10²¹ V/m² where it is small."]}, "run_times": {"this_property": ["r²SCAN single point with electric field gradients, 2 runs (16 atoms): 8 s (400 k-points) and 12 s (847 k-points) on 16 vCPUs (AMD EPYC).", "r²SCAN single point (16 atoms, 864 k-points): 26 s on 16 vCPUs (AMD EPYC).", "Together these used 12 vCPU-minutes."]}}